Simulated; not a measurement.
{"formula": "PtInGa2", "space_group": "Cmcm", "property": "orbital make-up of the electronic states", "method": {"name": "r²SCAN, with Löwdin's projections of the states", "program": "our DFT code", "known_error": "In our tests on 61 crystals, our DFT code and VASP agreed within 0.05 eV on a centre and 1 point on a share nine times in ten, but another choice of orbitals often changes a share by 10 to 60% of itself, and typically moves a centre by 0.1 eV, or by 0.3 for an early metal's d and 0.7 for a metal's p."}, "notes": ["Our DFT code projects the states on free atoms' orbitals, made orthogonal by Löwdin's method, and our own script averages over energy, so counts and shares are approximate.", "A shell's centre is the mean energy of the middle 80% of its filled states, over all its element's atoms, and its marks are the means around their 10% and 90% points. Its count includes its share of the bonds, so a formally empty shell has one too.", "Energies are from the Fermi level, and states are counted down to −12 eV, or −17 for In 5s, In 5p, Ga 4s and Ga 4p. A shell may have gaps between its marks, so its centre is a mean and needn't be a level. Weight in a distant band can pull a mark far out, and the centre too.", "Densities of states are of both spins, and are converged to about 5%, except beside narrow peaks and in dips. Those at the Fermi level are averaged over about 0.1 eV, so beside a steep edge they take in its tail.", "The rest of the states lies in shells that aren't named, such as most elements' outer s, or in no orbital, as between the atoms. Most metals' empty p shells aren't projected on, so their neighbours' counts and shares take in part of that weight.", "These states are calculated without spin–orbit coupling, which would split In 5p and Pt 5d."], "structure": {"cell": {"a": 3.891, "b": 9.246, "c": 8.028}, "sites": [["Pt", "4c", 0, 0.2145, 0.25], ["In", "4c", 0, 0.9278, 0.25], ["Ga", "8f", 0, 0.3605, 0.5409]], "relaxed_in": "r²SCAN", "starting_structure": "a calculated one from the Alexandria database"}, "values": {"filled_shells": {"Pt 5d": {"electrons_per_atom": 8.9, "centre_eV": -4.17, "lower_mark_eV": -5.9, "upper_mark_eV": -2.4}, "In 5s": {"electrons_per_atom": 1.1, "centre_eV": -5.44, "lower_mark_eV": -9.5, "upper_mark_eV": -1.1}, "In 5p": {"electrons_per_atom": 1.7, "centre_eV": -4.7, "lower_mark_eV": -9.4, "upper_mark_eV": -1.0}, "Ga 4s": {"electrons_per_atom": 1.1, "centre_eV": -6.47, "lower_mark_eV": -10.1, "upper_mark_eV": -1.9}, "Ga 4p": {"electrons_per_atom": 2.1, "centre_eV": -4.03, "lower_mark_eV": -8.7, "upper_mark_eV": -0.7}}, "states_at_the_fermi_level_per_eV_per_atom": 0.25, "mean_states_per_eV_per_atom_in_ranges_from_the_fermi_level": {"−1.5 to 0 eV": 0.33, "−0.3 to 0 eV": 0.29, "0 to 0.3 eV": 0.21, "0 to 1.5 eV": 0.3}, "shares_at_the_fermi_level_percent": {"Ga 4p": 48, "Pt 5d": 14, "In 5p": 14, "Ga 4s": 9, "In 5s": 8, "the rest": 7}, "states_at_the_fermi_level_per_eV_per_atom_of_its_element": {"Pt 5d": 0.14, "In 5s": 0.078, "In 5p": 0.14, "Ga 4s": 0.045, "Ga 4p": 0.24}}, "ground_state": {"method": "r²SCAN", "program": "our DFT code", "energy_above_hull_meV_per_atom": 44, "magnetic_order": "none"}, "notes_on_the_results": {"notes": ["Within 1.5 eV of the Fermi level the density of states, per eV and atom and averaged over about 0.1 eV, is highest (0.43) at +1.40 eV. Within 1.5 eV of the Fermi level it is lowest (0.19) at +0.45 eV."]}, "run_times": {"this_property": ["Our DFT code, r²SCAN single point with density of states (8 atoms, 500 k-points, 2,592-point k-mesh for the density of states): 23 s on 16 vCPUs (AMD EPYC)."]}}